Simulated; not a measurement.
{"formula": "Bi3InSn2Se8", "space_group": "C2/m", "property": "point defect", "of": {"defect": "Sn vacancy"}, "method": {"name": "r²SCAN+rVV10 supercell at one k-point, searched from several starting structures in PBEsol, corrected for its size, and set against HSE06's band edges", "program": "VASP 6.6.1, with our DFT code for the band edges and the permittivity, and pydefect 0.10.1 for the correction", "known_error": "This sort of defect wasn't checked systematically, but donors' levels deeper than 0.1 eV were 0.4 eV from measured ones on average, and anion vacancies' 0.6 eV; formation energies were 0.5 eV off for Schottky and Frenkel pairs, nearly all in halides, and a like calculation of neutral oxygen vacancies was 0.8 eV off."}, "notes": ["Charges from +2 to −2 were calculated, in a supercell of 70 atoms whose images lie 12.4 Å apart. There, at one mean-value k-point, away from Γ, VASP relaxed 31 defect structures with PBEsol, and then, with r²SCAN+rVV10, the best at each charge that the defect held. A relaxation stops, often at its first step in the second functional, once it is predicted to gain under 4 meV more in the first or 8 meV in the second, and that gain is counted. One that runs out of steps may have up to 50 meV left. The size correction (after Kumagai and Oba) uses a static permittivity of 26 to 69 by axis.", "The remaining notes are on the crystal's structure and ground state.", "Without spin–orbit coupling, the gap in r²SCAN+rVV10 of a compound of Pb, Bi or Po can be far wider than the real one, as it is in PbTe and Bi₂Te₃.", "With spin–orbit coupling a gap in r²SCAN+rVV10 is usually too narrow, so it needn't be nearer the real one than the gap without."], "caution": "Some of these results are doubtful; see the notes after them.", "values": {"host_band_gap_eV": 0.65, "stable_charges": [2, -2], "further_charges_may_be_stable": true, "transition_levels": [{"charges": "+2/-2", "above_valence_band_eV": 0.2, "below_conduction_band_eV": 0.45}], "formation_energy_with_fermi_level_at_valence_band_top_eV": {"+2": 1.23, "+1": 1.84, "0": 1.74, "-1": 1.91, "-2": 2.04}, "formation_energy_with_fermi_level_in_mid_gap_eV": 1.39, "growth_for_these_energies": {"favours_the_defect": "most", "chemical_potentials_from_elements_at_0_K_eV": {"Sn": -0.58}, "in_equilibrium_with": ["the phases into which the crystal would decompose, in its place", "solid SnSe from the Materials Project", "solid SnSe₂ from the Materials Project"]}, "opposite_growth": {"chemical_potentials_from_elements_at_0_K_eV": {"Sn": -0.34}, "in_equilibrium_with": ["the phases into which the crystal would decompose, in its place", "solid Bi₂Se₃ from the Materials Project", "solid SnSe from the Materials Project", "solid In₂Se₃ (structure by analogy)", "solid BiIn₂Se₄ (structure by analogy)"], "adds_to_formation_energy_eV": 0.25}}, "structure": {"cell": {"a": 13.636, "b": 4.123, "c": 15.429, "beta": 114.09}, "sites": [["Bi", "2a", 0, 0, 0], ["Bi", "4i", 0.3495, 0, 0.1396], ["In", "2d", 0, 0.5, 0.5], ["Sn", "4i", 0.2819, 0, 0.6428], ["Se", "4i", 0.0028, 0, 0.1918], ["Se", "4i", 0.1184, 0, 0.4648], ["Se", "4i", 0.3354, 0, 0.9365], ["Se", "4i", 0.3397, 0, 0.3209]], "relaxed_in": "r²SCAN+rVV10", "starting_structure": "a calculated one from the Open Quantum Materials Database"}, "ground_state": {"method": "r²SCAN+rVV10", "program": "our DFT code", "energy_above_hull_meV_per_atom": 8, "magnetic_order": "none"}, "notes_on_the_results": {"notes": ["Aligned by the mean electrostatic potential, HSE06's valence-band top lies 0.14 eV below r²SCAN+rVV10's, and its conduction-band bottom 0.05 eV above r²SCAN+rVV10's, whose gap is 0.46 eV with the supercell's settings. Spin–orbit coupling is left out, and may narrow that gap by up to about 1 eV. Unless it is said below, a deep level stays put while those edges move, so its depth changes by that edge's shift.", "The level (+2/−2) takes more than one electron at once (negative U), and there the charge +1 lies 0.41 eV higher, 0 lies 0.11 eV higher and −1 lies 0.08 eV higher.", "At a charge of −2, its 5 nearest Se (at first 2.74 to 3.27 Å away) move by up to 0.1 Å outwards and 0.2 Å inwards. At a charge of +2, one Se atom nearby moves 2.2 Å, into the empty site, and then has 3 Se at 2.48 to 2.94 Å.", "At a charge of 0 it or the atoms near it can rearrange, but the best such structure that was found misses being stable by 0.11 eV where it comes nearest: one Se atom nearby moves 1.1 Å towards the site, and then has 1 Se at 2.48 Å, 1 In at 2.70 Å and 1 Sn at 2.86 Å.", "These energies put the crystal 8 meV per atom above its competing phases of other formulas, which is within the functional's error, so it is taken as level with them, which narrows the chemical potentials' range or fixes them.", "At a charge of 0 or above, the vacancy's holes can bond the anions around it in many ways. So further starting structures brought those anions together, or moved one towards the empty site. The most promising new structures, if any, were also relaxed in r²SCAN+rVV10, and count where it finds them clearly lower. A still lower one isn't ruled out. That near the valence-band top, and at so high a charge, (+2/−2) may not lie in the gap at all, given the error of the correction for the cell's size.", "At a charge of +2 it has in effect become Se on Sn's site beside a vacancy of Se. No barrier to that change was calculated, so a plain vacancy may persist, with other levels. Only the nearest neighbours are listed, so longer bonds may be left out.", "The remaining notes are on the crystal's structure and ground state.", "Spin–orbit coupling takes the ground state's density of states at the Fermi level from 0.00 to 0.03 per eV per atom."]}, "run_times": {"this_property": ["Our DFT code, r²SCAN single point (14 atoms, 36 k-points): 12 s on 4 vCPUs (AMD EPYC).", "Our DFT code, r²SCAN single point (14 atoms, 135 k-points): 10 s on 16 vCPUs (Intel Xeon).", "Our DFT code, r²SCAN single point with band energies, 3 runs (14 atoms, 80 k-points): from 26 s (bands at 10 k-points) to 75 s (bands at 98 k-points) on 4 vCPUs (Intel Xeon), summing to 2.2 min.", "Our DFT code, r²SCAN single point with band energies, 3 runs (14 atoms): from 7 s (64 k-points, bands at 4 k-points) to 15 s (80 k-points, bands at 10 k-points) on 16 vCPUs, summing to 32 s.", "Our DFT code, HSE06 single point with band energies (14 atoms, 40 k-points, bands at 4 k-points): 3.2 min on 32 vCPUs (AMD EPYC).", "Our DFT code, r²SCAN DFPT Γ-point phonons, permittivity and Born charges with their ground state (14 atoms, 135 k-points, 270-point k-mesh for the density and further k-points of its own for the field's response): 5.9 min on 16 vCPUs (AMD EPYC).", "pydefect, finite-size charge corrections, 23 runs: 2 to 4 s each on 4 vCPUs, summing to 58 s.", "Its runs, timed or not, include those on the perfect crystal, and any on an element, but not those behind its hull of competing phases."]}}